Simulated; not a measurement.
{"series": "Ions by the loss of CH3 from the primary amines RNH2, in the gas", "what_changes": "the group R", "about": "These values are gathered from the members' own records, and the series may have further members that aren't given here. A pair of members is compared in the methods that have both. The methods disagree on it if two put it in opposite orders, each by more than any stated margin, and it's otherwise too close to tell if one is within that margin. Signs are counted likewise. A percentage is null where the mean size is within the margin. Agreement between methods doesn't show that they're right.", "quantities": [{"quantity": "the threshold at 0 K of dissociative attachment, with the electron on what is lost, in eV", "methods_and_checks": ["A threshold is the least energy that an electron has to bring for the parts at rest, with no barrier or resonance calculated, and a negative one means that the step gives out energy. Single points in PySCF, in a triple-zeta basis with diffuse functions (quadruple zeta for CCSD(T)), on ωB97X-D3(BJ) structures, with a shared spin–orbit shift and, unless the value is vertical, zero-point energy. A member may never have been made. Each ion has the lowest form that any start reached. Other isomers weren't searched for, and may lie lower. Thresholds of attachment aren't checked against measurements."], "members": [{"member": "e⁻ + EtNH2 → CH2NH2 + CH3⁻", "ωB97M-V": 3.42, "PBE0-D3(BJ)": 3.44, "r²SCAN-D4": 3.25, "B2GP-PLYP-D3(BJ)": 3.42, "CCSD(T)": 3.43}, {"member": "e⁻ + nPrNH2 → NH2CH2CH2 + CH3⁻", "ωB97M-V": 3.74, "PBE0-D3(BJ)": 3.76, "r²SCAN-D4": 3.54, "B2GP-PLYP-D3(BJ)": 3.72, "CCSD(T)": 3.72}, {"member": "e⁻ + iPrNH2 → CH3CHNH2 + CH3⁻", "ωB97M-V": 3.42, "PBE0-D3(BJ)": 3.41, "r²SCAN-D4": 3.23, "B2GP-PLYP-D3(BJ)": 3.42, "CCSD(T)": 3.46}, {"member": "e⁻ + tBuNH2 → (CH3)2CNH2 + CH3⁻", "ωB97M-V": 3.39, "PBE0-D3(BJ)": 3.32, "r²SCAN-D4": 3.16, "B2GP-PLYP-D3(BJ)": 3.38, "CCSD(T)": 3.44}], "agreement": {"margin": 0.05, "all methods": {"on_each_member's_sign": {"agree": 4, "disagree": 0}, "on_each_pair's_order": {"agree": 3, "disagree": 0, "too_close_to_tell": 3}}, "PBE0-D3(BJ) against ωB97M-V": {"on_each_member's_sign": {"agree": 4, "disagree": 0}, "on_each_pair's_order": {"agree": 3, "disagree": 0, "too_close_to_tell": 3}, "mean_difference": -0.01, "mean_absolute_difference_as_percent_of_the_mean_size": 0.9, "mean_absolute_difference_in_changes_between_members_as_percent_of_their_mean_size": 28.6}, "r²SCAN-D4 against ωB97M-V": {"on_each_member's_sign": {"agree": 4, "disagree": 0}, "on_each_pair's_order": {"agree": 3, "disagree": 0, "too_close_to_tell": 3}, "mean_difference": -0.198, "mean_absolute_difference_as_percent_of_the_mean_size": 5.7, "mean_absolute_difference_in_changes_between_members_as_percent_of_their_mean_size": 18.1}, "B2GP-PLYP-D3(BJ) against ωB97M-V": {"on_each_member's_sign": {"agree": 4, "disagree": 0}, "on_each_pair's_order": {"agree": 3, "disagree": 0, "too_close_to_tell": 3}, "mean_difference": -0.0075, "mean_absolute_difference_as_percent_of_the_mean_size": 0.2, "mean_absolute_difference_in_changes_between_members_as_percent_of_their_mean_size": 6.7}, "CCSD(T) against ωB97M-V": {"on_each_member's_sign": {"agree": 4, "disagree": 0}, "on_each_pair's_order": {"agree": 3, "disagree": 0, "too_close_to_tell": 3}, "mean_difference": 0.02, "mean_absolute_difference_as_percent_of_the_mean_size": 0.9, "mean_absolute_difference_in_changes_between_members_as_percent_of_their_mean_size": 22.9}}}, {"quantity": "the threshold at 0 K of dissociative ionisation, in eV", "methods_and_checks": ["A threshold is the least energy that an electron has to bring for the parts at rest, with no barrier or resonance calculated, and a negative one means that the step gives out energy. Single points in PySCF, in a triple-zeta basis with diffuse functions (quadruple zeta for CCSD(T)), on ωB97X-D3(BJ) structures, with a shared spin–orbit shift and, unless the value is vertical, zero-point energy. A member may never have been made. Each ion has the lowest form that any start reached. Other isomers weren't searched for, and may lie lower. The check that follows covers only the members that are marked as within it. On 16 measured thresholds of dissociative ionisation (of halomethanes, three hydrides and three carbonyls), ωB97M-V is off by a mean of 0.25 eV (2.1%), which passes the limit of 3% that was set beforehand, as do its trends."], "members": [{"member": "e⁻ + EtNH2 → CH2NH2⁺ + CH3 + 2 e⁻", "note": "It's within the check.", "ωB97M-V": 9.71, "PBE0-D3(BJ)": 9.76, "r²SCAN-D4": 9.58, "B2GP-PLYP-D3(BJ)": 9.62, "CCSD(T)": 9.7}, {"member": "e⁻ + nPrNH2 → NH2CH2CH2⁺ (rearranged) + CH3 + 2 e⁻", "note": "NH2CH2CH2⁺ has 1 stretched or broken C–H bond (2.09 Å) and 1 new C–H contact at a bonding distance (1.10 Å). So this value isn't comparable with an intact ion's.", "ωB97M-V": 8.97, "PBE0-D3(BJ)": 8.97, "r²SCAN-D4": 8.76, "B2GP-PLYP-D3(BJ)": 8.89, "CCSD(T)": 9.03}, {"member": "e⁻ + iPrNH2 → CH3CHNH2⁺ + CH3 + 2 e⁻", "note": "It's within the check.", "ωB97M-V": 9.11, "PBE0-D3(BJ)": 9.09, "r²SCAN-D4": 8.9, "B2GP-PLYP-D3(BJ)": 9.03, "CCSD(T)": 9.19}, {"member": "e⁻ + tBuNH2 → (CH3)2CNH2⁺ + CH3 + 2 e⁻", "note": "It's within the check.", "ωB97M-V": 8.65, "PBE0-D3(BJ)": 8.57, "r²SCAN-D4": 8.4, "B2GP-PLYP-D3(BJ)": 8.56, "CCSD(T)": 8.77}], "agreement": {"margin": 0.05, "all methods": {"on_each_member's_sign": {"agree": 4, "disagree": 0}, "on_each_pair's_order": {"agree": 6, "disagree": 0}}, "PBE0-D3(BJ) against ωB97M-V": {"on_each_member's_sign": {"agree": 4, "disagree": 0}, "on_each_pair's_order": {"agree": 6, "disagree": 0}, "mean_difference": -0.0125, "mean_absolute_difference_as_percent_of_the_mean_size": 0.4, "mean_absolute_difference_in_changes_between_members_as_percent_of_their_mean_size": 12.3}, "r²SCAN-D4 against ωB97M-V": {"on_each_member's_sign": {"agree": 4, "disagree": 0}, "on_each_pair's_order": {"agree": 6, "disagree": 0}, "mean_difference": -0.2, "mean_absolute_difference_as_percent_of_the_mean_size": 2.2, "mean_absolute_difference_in_changes_between_members_as_percent_of_their_mean_size": 10.8}, "B2GP-PLYP-D3(BJ) against ωB97M-V": {"on_each_member's_sign": {"agree": 4, "disagree": 0}, "on_each_pair's_order": {"agree": 6, "disagree": 0}, "mean_difference": -0.085, "mean_absolute_difference_as_percent_of_the_mean_size": 0.9, "mean_absolute_difference_in_changes_between_members_as_percent_of_their_mean_size": 1.2}, "CCSD(T) against ωB97M-V": {"on_each_member's_sign": {"agree": 4, "disagree": 0}, "on_each_pair's_order": {"agree": 6, "disagree": 0}, "mean_difference": 0.0625, "mean_absolute_difference_as_percent_of_the_mean_size": 0.7, "mean_absolute_difference_in_changes_between_members_as_percent_of_their_mean_size": 12.3}}}, {"quantity": "the threshold at 0 K of dissociative attachment, with the electron on what remains, in eV", "methods_and_checks": ["A threshold is the least energy that an electron has to bring for the parts at rest, with no barrier or resonance calculated, and a negative one means that the step gives out energy. Single points in PySCF, in a triple-zeta basis with diffuse functions (quadruple zeta for CCSD(T)), on ωB97X-D3(BJ) structures, with a shared spin–orbit shift and, unless the value is vertical, zero-point energy. A member may never have been made. Each ion has the lowest form that any start reached. Other isomers weren't searched for, and may lie lower. Thresholds of attachment aren't checked against measurements."], "members": [{"member": "e⁻ + EtNH2 → CH2NH2⁻ + CH3", "ωB97M-V": 4.02, "PBE0-D3(BJ)": 4.08, "r²SCAN-D4": 3.85, "B2GP-PLYP-D3(BJ)": 4.0, "CCSD(T)": 3.97}, {"member": "e⁻ + nPrNH2 → NH2CH2CH2⁻ + CH3", "ωB97M-V": 3.55, "PBE0-D3(BJ)": 3.57, "r²SCAN-D4": 3.32, "B2GP-PLYP-D3(BJ)": 3.49, "CCSD(T)": 3.48}, {"member": "e⁻ + iPrNH2 → CH3CHNH2⁻ + CH3", "ωB97M-V": 3.98, "PBE0-D3(BJ)": 3.96, "r²SCAN-D4": 3.71, "B2GP-PLYP-D3(BJ)": 3.93, "CCSD(T)": 3.93}, {"member": "e⁻ + tBuNH2 → (CH3)2CNH2⁻ + CH3", "ωB97M-V": 3.76, "PBE0-D3(BJ)": 3.67, "r²SCAN-D4": 3.4, "B2GP-PLYP-D3(BJ)": 3.64, "CCSD(T)": 3.67}], "agreement": {"margin": 0.05, "all methods": {"on_each_member's_sign": {"agree": 4, "disagree": 0}, "on_each_pair's_order": {"agree": 5, "disagree": 0, "too_close_to_tell": 1}}, "PBE0-D3(BJ) against ωB97M-V": {"on_each_member's_sign": {"agree": 4, "disagree": 0}, "on_each_pair's_order": {"agree": 5, "disagree": 0, "too_close_to_tell": 1}, "mean_difference": -0.0075, "mean_absolute_difference_as_percent_of_the_mean_size": 1.2, "mean_absolute_difference_in_changes_between_members_as_percent_of_their_mean_size": 30.1}, "r²SCAN-D4 against ωB97M-V": {"on_each_member's_sign": {"agree": 4, "disagree": 0}, "on_each_pair's_order": {"agree": 5, "disagree": 0, "too_close_to_tell": 1}, "mean_difference": -0.257, "mean_absolute_difference_as_percent_of_the_mean_size": 6.7, "mean_absolute_difference_in_changes_between_members_as_percent_of_their_mean_size": 37.4}, "B2GP-PLYP-D3(BJ) against ωB97M-V": {"on_each_member's_sign": {"agree": 4, "disagree": 0}, "on_each_pair's_order": {"agree": 5, "disagree": 0, "too_close_to_tell": 1}, "mean_difference": -0.0625, "mean_absolute_difference_as_percent_of_the_mean_size": 1.6, "mean_absolute_difference_in_changes_between_members_as_percent_of_their_mean_size": 19.0}, "CCSD(T) against ωB97M-V": {"on_each_member's_sign": {"agree": 4, "disagree": 0}, "on_each_pair's_order": {"agree": 5, "disagree": 0, "too_close_to_tell": 1}, "mean_difference": -0.065, "mean_absolute_difference_as_percent_of_the_mean_size": 1.7, "mean_absolute_difference_in_changes_between_members_as_percent_of_their_mean_size": 8.6}}}]}